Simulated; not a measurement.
{"formula": "CaFeV(P2O7)2", "space_group": "P1", "property": "magnetic ordering temperature, exchange couplings and magnons", "method": {"name": "r²SCAN+U (U = 2.5 eV on Fe and 1 eV on V) fit to collinear orders' energies, with a classical Monte Carlo", "program": "The DFT code and UppASD 6.0.2", "known_error": "On oxides and fluorides with a U it was mostly too low, and came within a quarter of the measured ordering temperature for 7 of 9 in our first test but only 1 of 11 in a second, where it gave 0.1 to 2 times the measured one, and it was far too high for a ferromagnetic iodide."}, "notes": ["These values belong to the calculated collinear order, which may well not be the real one, and another order would have others.", "The couplings are from the energies of collinear orders, with the relaxed crystal held. 27 runs were made, in cells of up to 42 atoms. The k-meshes have 18 to 36 points.", "The model leaves out anisotropy, which can hold a collinear order against a small gain.", "The Curie–Weiss temperature is much rougher than an ordering temperature, and can have the wrong sign where couplings compete.", "A coupling's neighbours are the number of such pairs that an atom of its first site has, on average.", "With a U the couplings and magnons may still be too strong. Classical spins order too low, which can hide that in the temperature.", "The remaining notes are on the crystal's structure and ground state.", "In our tests on oxides, the gap in r²SCAN with a U missed measured ones by 0.5 eV on average, and was about as often too wide as too narrow.", "r²SCAN+U can choose the wrong magnetic order, or give one to a crystal that really has none."], "caution": "Some of these results are doubtful; see the notes after them.", "values": {"curie_temperature_K": null, "mean_field_temperature_K": null, "curie_weiss_temperature_K": -10.0, "model_keeps_the_order": false, "magnon_bandwidth_meV": null, "mean_spins_with_what_they_induce_μB": {"Fe": 5.0, "V": 2.0}, "chief_couplings": [{"pair": "Fe–Fe", "distance_Å": 4.92, "neighbours": 2, "spins": "parallel", "J_meV": -0.85}, {"pair": "Fe–Fe", "distance_Å": 7.34, "neighbours": 2, "spins": "parallel", "J_meV": -0.02}, {"pair": "V–V", "distance_Å": 4.92, "neighbours": 2, "spins": "parallel", "J_meV": 0.51}, {"pair": "Fe–V", "distance_Å": 5.12, "neighbours": 1, "spins": "opposed", "J_meV": -0.39}, {"pair": "Fe–V", "distance_Å": 5.31, "neighbours": 1, "spins": "opposed", "J_meV": -0.47}, {"pair": "Fe–V", "distance_Å": 5.76, "neighbours": 1, "spins": "opposed", "J_meV": -1.13}, {"pair": "Fe–V", "distance_Å": 5.94, "neighbours": 1, "spins": "opposed", "J_meV": 0.07}, {"pair": "Fe–V", "distance_Å": 6.19, "neighbours": 1, "spins": "opposed", "J_meV": 0.93}, {"pair": "Fe–V", "distance_Å": 6.36, "neighbours": 1, "spins": "opposed", "J_meV": -0.73}, {"pair": "Fe–V", "distance_Å": 6.38, "neighbours": 1, "spins": "opposed", "J_meV": -0.05}]}, "structure": {"cell": {"a": 4.924, "b": 7.002, "c": 8.251, "alpha": 89.84, "beta": 89.7, "gamma": 73.68}, "sites": [["Ca", "1a", -0.0051, -0.0014, 0.0004], ["Fe", "1a", 0.5156, 0.1102, 0.6056], ["V", "1a", 0.094, 0.5499, 0.1203], ["P", "1a", 0.0704, 0.9443, 0.3836], ["P", "1a", 0.5534, 0.7282, 0.8765], ["P", "1a", 0.6793, 0.3434, 0.3068], ["P", "1a", 0.9249, 0.3447, 0.789], ["O", "1a", 0.0269, 0.336, 0.9653], ["O", "1a", 0.1428, 0.7835, 0.2549], ["O", "1a", 0.1566, 0.3104, 0.6658], ["O", "1a", 0.3041, 0.6691, 0.9472], ["O", "1a", 0.3299, 0.0016, 0.4351], ["O", "1a", 0.4461, 0.3614, 0.1821], ["O", "1a", 0.4381, 0.9235, 0.7871], ["O", "1a", 0.5876, 0.3324, 0.4792], ["O", "1a", 0.7213, 0.5634, 0.7537], ["O", "1a", 0.751, 0.1939, 0.7853], ["O", "1a", 0.7618, 0.7522, 0.0077], ["O", "1a", 0.8477, 0.4923, 0.2819], ["O", "1a", 0.8775, 0.9244, 0.5207], ["O", "1a", 0.892, 0.1269, 0.2634]], "relaxed_in": "r²SCAN+U (U = 2.5 eV on Fe and 1 eV on V)", "starting_structure": "a calculated one from the Alexandria database"}, "ground_state": {"method": "r²SCAN+U", "program": "dft", "energy_above_hull_meV_per_atom": 34, "magnetic_order": "ferrimagnetic", "kind_of_order_is_decided_in_this_method": false}, "notes_on_the_results": {"notes": ["They are fitted to E = −Σ J e·e over pairs of unit vectors, so a positive J favours parallel spins. There are 16 couplings, out to 8.3 Å, which take in those of longer bonds. Of the couplings, 6 are too small to tell from none, and taken as none. The fit has no separate term for 2 bonds within that reach, the shortest at 7.91 Å, so their couplings are either missing or taken in by others. The fit misses the energies by 0.01 meV per spin, where those energies span 3.0 meV per spin. One of the orders lies 0.63 meV per spin below the calculated order.", "All of one atom's couplings add up to: Fe +0.03, V +2.80 meV. In such a sum each counts as positive where it favours this order. In the model, parallel spins lie 1.8 meV per spin above this order, with the structure held.", "Cooled in UppASD, the model ends in a spiral or canted state, 0.74 meV per spin below this order. That gain is 51.0% of the cooled state's energy. In that state the Fe–Fe pairs at 4.92 Å that are parallel in this order have a mean cosine of −0.19, and the Fe–V pairs at 6.19 Å that are opposed in this order have a mean cosine of +0.88.", "In a classical Monte Carlo (UppASD) the cooled state orders at 5.2 K, against 11 K in mean field. Since that state isn't the collinear order that was calculated, neither of its temperatures is given as a value. In a ferrimagnet the Curie–Weiss temperature describes only the susceptibility far above the transition, and says little about the transition itself.", "With the same couplings, quantum spins that all had one S would have mean-field and Curie–Weiss temperatures (S + 1)/S times as large as these classical ones. But the model's moments differ in size, and if the real spins do too, no such factor holds.", "The remaining notes are on the crystal's structure and ground state.", "Another structure of this formula, one from the Materials Project in space group P1 too but with its atoms arranged differently, lies 15 meV per atom below the crystal.", "The magnetic order is undecided, since the lowest states are too close to rank with confidence."]}, "run_times": {"this_property": ["r²SCAN+U single point, 27 runs (spin-polarised): from 13 s (21 atoms, 36 k-points) to 52 s (42 atoms, 3×3×3 k-mesh) on 16 vCPUs (AMD EPYC), summing to 15 min.", "UppASD, classical Heisenberg Monte Carlo temperature scan with the model's ground state (2 spins and 10 couplings per cell, supercells of some thousands of spins): 23 s on 16 vCPUs (Intel Xeon).", "Together these used 4.0 vCPU-hours."]}}